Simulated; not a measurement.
{"material": "amorphous SiO₂/largely crystalline HfO₂ with an oxide layer of 75% Cs and 25% Mg", "family": "dipole layers between amorphous silica and largely crystalline hafnia", "design": {"dopant": "Cs", "codopant": "Mg", "share": 25}, "added_cations_1e14_per_cm2": {"Cs": 5.44, "Mg": 1.81}, "method": "Learned potentials made this structure. NEP89 quenched the two films, and PET-MAD relaxed them, and then, with every mass set to 25 u, melted the middle of the stack at 5000 K, held it at 3200 K for 4.5 ps, cooled it to 1400 K in 9 ps and then to 100 K, and relaxed it. r²SCAN at 500 eV (PAW, Γ point, dipole correction) then relaxed it for up to 12 steps, towards 0.12 eV/Å. Atoms tagged 0 stayed where the potentials put them, and those tagged 2 moved as one body. The undoped stacks' and crystalline oxides' values were calculated beforehand in the DFT code, with the same PAW files. A threshold shift is the vacuum step of a blank, which is the same stack with a layer of HfO₂, less this stack's.", "check_against_measurements": "This method missed its check: for six elements, differences between mean shifts were 0.32 V off, where 0.25 was allowed and predicting no change gives 0.44. That supports a large change's direction, and not its size. The other quantities are unchecked. No measured shift was compared for Cs.", "limits": "There is no silicon channel, gate metal or fixed charge, and the layer was put at the interface by hand. The potentials have no explicit long-range electrostatics. PET-MAD's energies favour large dipoles more than r²SCAN's do, so it probably exaggerates differences between layers. The slab's free faces can set its gap. The melt's height is fixed by an assumed volume for each oxide, which the added thickness mostly repeats.", "note": "This is one small glass. Its step scatters from glass to glass by 0.6 to 1.2 V, depending on the layer, so only the mean of many is a prediction. A state's shares are as the DFT code divides it among the atoms, and another division would give other shares.", "zero_of_the_shifts": "The blank only adds HfO₂ to HfO₂, which should shift nothing, yet its vacuum step lies 0.26 ± 0.05 V from that of the stack with no layer, for an unknown cause. So the zero of these shifts is unsure by about that much, and those from the blank were mostly more negative than the measured ones.", "threshold_shift_of_all_cells_V": {"mean": -1.752, "standard_error": 0.116, "cells": 122, "mean_from_the_stack_with_no_layer": -1.481}, "r2SCAN": {"vacuum_step_hafnia_less_silica_eV": -0.905, "slab_gap_eV": 3.12, "highest_filled_state_shares": {"O": 0.93, "Si": 0.06, "Hf": 0.0, "Cs": 0.01, "Mg": 0.0}, "lowest_empty_state_shares": {"O": 0.39, "Si": 0.0, "Hf": 0.61, "Cs": 0.0, "Mg": 0.0}, "threshold_shift_V": 0.138, "largest_force_left_eV_per_angstrom": 0.229, "dopants": {"Cs": {"effective_coordination_number": 5.15, "oxygen_bond_angstrom": 3.109, "share_of_its_oxygens_on_Si": 0.67, "share_of_its_oxygens_on_Hf": 0.38}, "Mg": {"effective_coordination_number": 4.32, "oxygen_bond_angstrom": 1.993, "share_of_its_oxygens_on_Si": 0.11, "share_of_its_oxygens_on_Hf": 1.0}}, "Si_O_Si_bridges": 43, "oxygens_on_one_Si": 9, "O_O_bonds": 0}, "structure_from_the_learned_potentials": {"cell_angstrom": [10.5, 10.5, 30.0], "elements": "O Si Si O O Si Si O O Si O O O O O O Si Si O O O O O Si O O O O O Si O O Si Si Si O O O O O Si O Si O O Si O Si O O O O O O Si Si Si O Si O Si O O O O O Si Si Si O O O O O Hf O O O O O Hf O Hf O Hf O O O O Hf O O O O O Hf O Hf Hf O Hf O O Hf Hf O O O O Hf O O Hf O O Hf Hf O Hf Hf O Hf Hf O O O Hf O O O O Hf O Hf O O Hf Hf O O O O O O Cs O Cs Cs O Mg O Cs Cs O Mg O Cs", "tags": "1000100101101101111100110000111110100111001011001001100111001011001001112222122121212212112222211222212112121122122112121111112121122112221111111111111111111", "positions_angstrom": [[2.353, 5.044, 10.13], [0.858, 0.258, 6.596], [0.683, 7.931, 6.248], [0.767, 7.976, 7.879], [9.854, 0.002, 12.289], [5.648, 7.048, 6.503], [1.409, 3.101, 6.662], [4.62, 8.846, 17.398], [6.904, 7.275, 5.451], [3.61, 3.063, 12.015], [2.447, 9.279, 12.886], [8.52, 2.298, 8.124], [4.935, 3.741, 11.247], [8.276, 0.74, 10.234], [2.857, 6.079, 7.968], [3.992, 2.104, 13.156], [3.981, 10.224, 16.784], [2.92, 8.911, 14.463], [8.183, 5.374, 11.836], [2.004, 8.871, 10.153], [10.346, 3.455, 6.403], [1.143, 9.414, 5.714], [2.672, 4.334, 12.539], [9.724, 0.242, 10.763], [4.306, 6.373, 5.847], [8.108, 4.556, 6.902], [7.948, 8.412, 7.535], [8.141, 2.042, 5.651], [6.1, 9.092, 9.49], [7.884, 2.2, 9.647], [8.741, 3.188, 10.626], [2.026, 6.877, 11.927], [5.446, 7.852, 10.368], [8.178, 8.204, 5.915], [5.468, 3.352, 9.762], [1.36, 10.481, 8.119], [1.685, 6.778, 5.721], [0.345, 1.489, 10.245], [2.798, 2.366, 10.661], [4.8, 1.029, 17.387], [8.206, 0.493, 6.204], [6.148, 6.028, 7.651], [9.192, 4.088, 11.937], [6.993, 0.261, 7.299], [9.111, 3.336, 13.296], [2.669, 8.363, 11.565], [1.627, 2.932, 8.248], [8.802, 3.104, 6.728], [10.042, 9.616, 9.64], [5.395, 8.51, 7.232], [6.852, 3.969, 9.154], [9.437, 7.57, 11.057], [4.647, 6.54, 9.758], [9.749, 0.4, 6.719], [2.838, 5.842, 6.374], [1.578, 2.229, 9.678], [8.245, 6.636, 10.77], [6.716, 7.24, 11.135], [6.639, 9.308, 7.968], [1.596, 1.596, 6.028], [1.736, 5.31, 11.599], [2.412, 4.269, 6.089], [4.298, 8.412, 11.364], [6.192, 1.902, 9.813], [9.667, 7.594, 5.725], [8.064, 9.692, 5.21], [3.613, 5.436, 9.207], [0.899, 9.18, 8.97], [7.376, 5.182, 8.22], [8.262, 6.063, 9.21], [0.239, 4.734, 11.636], [4.333, 4.01, 8.793], [4.637, 6.486, 22.979], [4.307, 8.235, 24.79], [3.158, 9.985, 24.364], [7.116, 4.736, 24.744], [8.754, 6.418, 19.122], [9.56, 8.238, 24.787], [7.158, 9.989, 22.784], [9.993, 0.796, 16.728], [0.494, 1.236, 23.258], [0.657, 4.652, 21.126], [5.751, 4.735, 23.265], [8.598, 8.465, 20.541], [3.161, 2.985, 24.362], [1.863, 4.741, 24.74], [8.461, 4.728, 21.112], [7.164, 6.48, 22.782], [8.058, 3.696, 18.919], [7.447, 10.1, 20.707], [4.634, 2.986, 22.971], [4.633, 9.988, 22.979], [9.885, 6.489, 22.974], [1.862, 1.236, 24.73], [9.559, 4.741, 24.79], [1.79, 10.281, 20.602], [3.548, 6.791, 19.466], [8.414, 6.486, 24.367], [5.749, 1.238, 23.269], [9.557, 1.231, 24.786], [8.412, 2.987, 24.372], [3.598, 7.495, 14.555], [1.909, 2.99, 22.778], [4.726, 4.931, 19.221], [4.916, 8.28, 19.313], [7.164, 2.986, 22.786], [7.495, 2.184, 16.768], [9.885, 2.99, 22.982], [0.653, 1.271, 21.214], [8.952, 1.992, 17.985], [9.879, 9.986, 22.969], [7.118, 8.235, 24.736], [9.796, 4.711, 19.539], [1.909, 9.983, 22.777], [1.913, 6.485, 22.778], [7.17, 3.095, 20.606], [7.378, 6.496, 20.657], [4.303, 1.24, 24.79], [0.704, 9.827, 16.983], [3.161, 6.485, 24.365], [3.897, 10.102, 15.157], [4.712, 0.99, 19.504], [2.046, 6.171, 20.665], [0.019, 3.249, 18.423], [3.062, 4.444, 20.24], [0.532, 9.838, 19.103], [0.5, 4.74, 23.263], [3.721, 9.646, 20.145], [1.866, 8.238, 24.734], [6.091, 6.561, 19.059], [1.022, 8.147, 21.011], [8.412, 9.985, 24.366], [7.115, 1.24, 24.745], [10.167, 7.956, 19.318], [6.053, 8.196, 21.139], [4.305, 4.731, 24.785], [0.498, 8.239, 23.259], [5.747, 8.237, 23.266], [2.533, 10.445, 17.456], [5.993, 1.204, 21.162], [5.529, 2.889, 19.293], [8.3, 1.259, 19.887], [0.781, 6.239, 19.111], [5.945, 4.817, 21.032], [6.938, 1.209, 13.3], [1.498, 9.093, 15.284], [0.917, 1.744, 13.992], [2.159, 5.729, 16.301], [4.711, 4.47, 17.348], [1.827, 2.937, 20.78], [10.066, 8.222, 17.349], [9.904, 7.918, 13.6], [5.569, 5.632, 13.557], [6.228, 9.949, 19.178], [5.756, 2.811, 17.212], [2.92, 1.49, 20.071], [7.268, 7.873, 16.546]]}, "structure_after_r2SCAN": {"cell_angstrom": [10.5, 10.5, 30.0], "elements": "O Si Si O O Si Si O O Si O O O O O O Si Si O O O O O Si O O O O O Si O O Si Si Si O O O O O Si O Si O O Si O Si O O O O O O Si Si Si O Si O Si O O O O O Si Si Si O O O O O Hf O O O O O Hf O Hf O Hf O O O O Hf O O O O O Hf O Hf Hf O Hf O O Hf Hf O O O O Hf O O Hf O O Hf Hf O Hf Hf O Hf Hf O O O Hf O O O O Hf O Hf O O Hf Hf O O O O O O Cs O Cs Cs O Mg O Cs Cs O Mg O Cs", "tags": "1000100101101101111100110000111110100111001011001001100111001011001001112222122121212212112222211222212112121122122112121111112121122112221111111111111111111", "positions_angstrom": [[2.386, 4.803, 10.027], [0.858, 0.258, 6.596], [0.683, 7.931, 6.248], [0.767, 7.976, 7.879], [9.656, 0.124, 12.221], [5.648, 7.048, 6.503], [1.409, 3.101, 6.662], [4.542, 7.759, 17.268], [6.904, 7.275, 5.451], [3.544, 2.906, 11.932], [2.286, 8.968, 12.838], [8.52, 2.298, 8.124], [4.84, 3.615, 11.134], [8.188, 0.578, 10.0], [2.857, 6.079, 7.968], [3.962, 2.003, 13.107], [3.808, 9.129, 16.764], [2.503, 8.293, 14.353], [8.125, 5.231, 11.779], [2.043, 8.848, 10.085], [10.346, 3.455, 6.403], [1.143, 9.414, 5.714], [2.539, 4.137, 12.431], [9.625, 0.239, 10.671], [4.306, 6.373, 5.847], [8.108, 4.556, 6.902], [7.948, 8.412, 7.535], [8.141, 2.042, 5.651], [6.069, 9.023, 9.477], [7.804, 2.097, 9.599], [8.532, 2.932, 10.798], [1.986, 6.683, 11.644], [5.437, 7.767, 10.35], [8.178, 8.204, 5.915], [5.442, 3.305, 9.655], [1.36, 10.481, 8.119], [1.685, 6.778, 5.721], [0.217, 1.48, 10.141], [2.734, 2.141, 10.63], [4.569, -0.04, 17.4], [8.206, 0.493, 6.204], [6.148, 6.028, 7.651], [9.172, 3.98, 11.92], [6.993, 0.261, 7.299], [9.259, 3.39, 13.369], [2.602, 8.185, 11.464], [1.627, 2.932, 8.248], [8.802, 3.104, 6.728], [10.051, 9.524, 9.691], [5.395, 8.51, 7.232], [6.852, 3.969, 9.154], [9.462, 7.44, 11.223], [4.67, 6.404, 9.774], [9.749, 0.4, 6.719], [2.838, 5.842, 6.374], [1.512, 2.159, 9.636], [8.265, 6.561, 10.804], [6.73, 7.204, 11.125], [6.639, 9.308, 7.968], [1.596, 1.596, 6.028], [1.66, 5.12, 11.437], [2.412, 4.269, 6.089], [4.255, 8.272, 11.344], [6.121, 1.844, 9.639], [9.667, 7.594, 5.725], [8.064, 9.692, 5.21], [3.62, 5.342, 9.153], [0.899, 9.18, 8.97], [7.376, 5.182, 8.22], [8.276, 6.056, 9.214], [0.166, 4.52, 11.33], [4.357, 3.959, 8.642], [4.525, 5.412, 22.941], [4.195, 7.161, 24.752], [3.046, 8.912, 24.326], [7.004, 3.662, 24.705], [8.646, 5.342, 19.103], [9.448, 7.164, 24.749], [7.046, 8.915, 22.746], [9.684, -0.198, 16.7], [0.382, 0.162, 23.219], [0.541, 3.57, 21.082], [5.639, 3.661, 23.227], [8.463, 7.404, 20.48], [3.049, 1.911, 24.323], [1.751, 3.667, 24.702], [8.341, 3.655, 21.092], [7.052, 5.406, 22.744], [7.846, 2.732, 18.892], [7.311, 9.037, 20.651], [4.522, 1.912, 22.933], [4.521, 8.914, 22.941], [9.774, 5.415, 22.936], [1.75, 0.162, 24.692], [9.447, 3.667, 24.752], [1.656, 9.193, 20.543], [3.458, 5.732, 19.48], [8.302, 5.412, 24.329], [5.637, 0.164, 23.23], [9.445, 0.158, 24.747], [8.301, 1.913, 24.334], [2.971, 6.796, 14.354], [1.797, 1.916, 22.739], [4.585, 3.878, 19.218], [4.835, 7.213, 19.186], [7.052, 1.912, 22.748], [7.268, 1.436, 16.603], [9.773, 1.916, 22.944], [0.53, 0.194, 21.176], [8.671, 1.049, 17.877], [9.767, 8.912, 22.931], [7.006, 7.161, 24.698], [9.676, 3.654, 19.52], [1.797, 8.909, 22.738], [1.801, 5.411, 22.739], [7.023, 2.036, 20.574], [7.254, 5.443, 20.626], [4.191, 0.166, 24.751], [0.444, 8.864, 16.961], [3.049, 5.411, 24.327], [3.631, 9.25, 15.148], [4.572, -0.088, 19.498], [1.921, 5.116, 20.615], [-0.255, 2.289, 18.2], [2.924, 3.373, 20.216], [0.317, 8.816, 19.092], [0.388, 3.666, 23.224], [3.592, 8.546, 20.047], [1.754, 7.164, 24.696], [5.99, 5.473, 19.022], [0.893, 7.073, 20.958], [8.3, 8.911, 24.328], [7.003, 0.166, 24.706], [10.037, 6.903, 19.25], [5.94, 7.136, 21.08], [4.194, 3.658, 24.746], [0.386, 7.165, 23.221], [5.635, 7.163, 23.227], [2.353, 9.196, 17.467], [5.868, 0.134, 21.137], [5.364, 1.819, 19.26], [8.102, 0.245, 19.782], [0.661, 5.174, 19.069], [5.808, 3.753, 21.008], [7.031, 1.334, 13.388], [1.064, 8.562, 15.082], [1.011, 1.298, 14.023], [1.963, 4.82, 16.122], [4.572, 3.474, 17.328], [1.741, 1.856, 20.785], [9.974, 7.148, 17.276], [8.932, 8.365, 13.739], [5.241, 5.684, 13.318], [6.082, 8.908, 19.143], [5.46, 1.736, 17.159], [2.774, 0.401, 20.031], [7.46, 4.746, 16.464]]}, "run_times": ["melt and quench of 2 cells with the learned potential PET-MAD, 64 runs (157 atoms): 2,923 to 5,324 s each on 4 vCPUs (AMD EPYC, Intel Xeon).", "r²SCAN relaxation, 126 runs (157 atoms): 111 to 1,093 s each on 16 vCPUs (AMD EPYC, Intel Xeon).", "HSE06 single point, 4 runs (157 atoms): 379 to 848 s each on 16 vCPUs (AMD EPYC, Intel Xeon)."]}